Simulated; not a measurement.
{"formula": "TlOsOBr4", "space_group": "C2/m", "property": "Bader charges", "method": {"name": "r²SCAN+rVV10, with Bader's analysis of the density", "program": "our DFT code", "known_error": "In our tests on over 100 crystals, our DFT code's and VASP's mean charges of an element differed by 0.01 e in the median, and by about 0.3 e at most, in perchlorates, where our DFT code's match a calculation with all the electrons."}, "notes": ["A Bader charge is not an oxidation state: in a salt it's usually smaller, and in an alloy it also counts how the atoms share the space.", "Our own script averages the atoms' charges, and gives any maximum of the density on a bond between two like atoms of a non-metal or metalloid to those atoms.", "Electrons between the atoms, as in an electride, count as an atom's unless the density has a maximum there.", "The values leave out spin–orbit coupling."], "structure": {"cell": {"a": 12.767, "b": 3.702, "c": 7.589, "beta": 108.07}, "sites": [["Tl", "2a", 0, 0, 0], ["Os", "2d", 0, 0.5, 0.5], ["O", "2c", 0, 0, 0.5], ["Br", "4i", 0.353, 0, 0.1899], ["Br", "4i", 0.3591, 0, 0.6661]], "relaxed_in": "r²SCAN+rVV10", "starting_structure": "a calculated one, made by putting other elements into a structure from the Materials Project or the Crystallography Open Database and relaxing it with the learned potential PET-OMat"}, "values": {"mean_charges_e": {"Tl": 0.73, "Os": 1.6, "O": -0.9, "Br": -0.36}, "mean_basin_volumes_Å3": {"Tl": 25.8, "Os": 13.7, "O": 12.0, "Br": 29.8}}, "ground_state": {"method": "r²SCAN+rVV10", "program": "our DFT code", "energy_above_hull_meV_per_atom": 0, "magnetic_order": "none"}, "run_times": {"this_property": ["Our DFT code, r²SCAN+rVV10 single point with Bader charges (7 atoms, 525 k-points): 15 s on 16 vCPUs (Intel Xeon)."]}}